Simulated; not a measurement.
{"material": "amorphous Y₀.₆Ga₀.₄O₁.₅ on Ge", "family": "amorphous insulators on silicon, germanium and other cubic channels", "design": {"channel": "Ge", "host": "Y", "guest": "Ga", "share": 0.4, "nitrogen": 0}, "what": "one periodic stack of amorphous Y₀.₆Ga₀.₄O₁.₅ and Ge(001), with two interfaces", "formula": "Ga21Y31Ge88O94", "method": "A stack is periodic, with two abrupt interfaces on Ge(001), and has no native oxide, interlayer, hydrogen or fixed charge. The insulator has just enough extra anions to take the electrons of the faces' cut bonds. The insulator was melted and quenched between the faces by the learned potential PET-MAD, with every mass set to 25 u, under restraints that keep the channel whole, its back bonds free of anions, the anions apart and the film unpolarised. Then r²SCAN relaxed it for up to about eight steps at one k-point, with the channel's inner planes held, and lined up the two sides by the potentials at their atoms. The insulator's edges are medians over 6 cells of the glass alone, which PET-MAD quenched and r²SCAN relaxed. They are from PBE0 with 1/ε∞ of exact exchange, in one snapshot of PET-MAD's zero-point and 300 K vibrations. The channel's edges are HSE06's at r²SCAN's lattice, with the valence edge raised as spin–orbit coupling raises r²SCAN's. The code is our DFT code, but for the channel's lattice and spin–orbit shift and the glass's ε∞, which are VASP's.", "check_against_measurements": {"summary": "This method failed its check, against internal photoemission from one group on 12 channels and photoemission from seven groups on silicon. Between channels, a change in the insulator's conduction edge over the channel's valence edge was 0.68 eV off (root mean square), where 0.5 was allowed and predicting no change gives 0.70. A change of insulator was 0.69 eV off for electrons, against 0.64, and 0.87 for holes, against 0.92. Without silica, both were about twice as far off as predicting no change. Against internal photoemission, the conduction edges of insulators other than silica lay 0.5 eV too low on silicon, on average, and 0.5 eV too high on germanium. Barriers for holes were 0.7 eV too high on average, and Al₂O₃'s and HfO₂'s on silicon 0.9 to 2.3 eV too high. Nine of the alloy channels weren't compared, SiGe among them. The channel's gap, which the barrier for electrons subtracts, is unchecked, as are the density, the permittivity and the bonds.", "properties": {}}, "caveats": ["The potential feels no long-range field, and it sets where the ions near the interface end up, and so the interface's dipole. Melting eight pairs again in r²SCAN moved their mean barriers by up to 0.7 eV, and the standard errors leave that out.", "A stack has a gap if r²SCAN gives it over 0.3 eV at its one k-point. The others are averaged in, and the mean is unsound if they are the majority.", "By our own rule, a cell is partly crystallised if its cations' strongest Bragg peak is over half a perfect crystal's. Glassy ones have 0.15 to 0.4 of it, and some lie between.", "The hybrid's gaps of these glasses can miss those of real films by about 2 eV either way. Silica's is 9.9 eV against a measured 8.9 (Afanas'ev and Stesmans, 2000)."], "this_stack": {"electron_barrier_ev": 2.153, "hole_barrier_ev": 2.711, "r2scan_gap_at_one_k_point_ev": 0.804}, "mean_of_all_stacks": {"electron_barrier_ev": 1.95, "hole_barrier_ev": 2.913, "percent_with_a_gap": 100.0}, "partly_crystallised": false, "strongest_bragg_peak_of_the_cations": 0.153, "mean_atom_of_the_channel_faces": {"bonds_to_insulator_anions": 2.062, "bonds_to_insulator_cations": 0.0, "bonds_along_the_face": 0.0, "share_with_under_four_bonds": 0.0}, "largest_force_left_ev_angstrom": 0.081, "quench_ps": 13.8, "structure_from_learned_potential": {"lattice_angstrom": [[11.361, 0.0, 0.0], [0.0, 11.361, 0.0], [0.0, 0.0, 32.851]], "sites_fractional": [["Ge", 0.0495, 0.0537, 0.4406], ["Ge", 0.2643, 0.259, 0.4179], ["Ge", 0.9964, 0.5275, 0.4422], ["Ge", 0.2185, 0.7317, 0.4365], ["Ge", 0.5154, 0.0205, 0.4247], ["Ge", 0.7367, 0.2228, 0.4304], ["Ge", 0.478, 0.4738, 0.4358], ["Ge", 0.7458, 0.741, 0.4361], ["Ge", 0.1139, 0.3906, 0.3922], ["Ge", 0.3803, 0.1225, 0.3795], ["Ge", 0.1233, 0.8845, 0.3945], ["Ge", 0.3703, 0.6261, 0.3944], ["Ge", 0.6298, 0.3788, 0.3911], ["Ge", 0.8876, 0.1219, 0.391], ["Ge", 0.6373, 0.8754, 0.3902], ["Ge", 0.873, 0.6288, 0.3906], ["Ge", 0.0011, 0.2556, 0.3473], ["Ge", 0.2457, 0.9943, 0.3451], ["Ge", 0.0004, 0.7558, 0.3485], ["Ge", 0.2488, 0.5044, 0.3476], ["Ge", 0.5081, 0.2572, 0.3442], ["Ge", 0.7575, 0.0005, 0.3464], ["Ge", 0.5015, 0.7508, 0.3493], ["Ge", 0.7526, 0.5025, 0.347], ["Ge", 0.125, 0.125, 0.3026], ["Ge", 0.375, 0.375, 0.3026], ["Ge", 0.125, 0.625, 0.3026], ["Ge", 0.375, 0.875, 0.3026], ["Ge", 0.625, 0.125, 0.3026], ["Ge", 0.875, 0.375, 0.3026], ["Ge", 0.625, 0.625, 0.3026], ["Ge", 0.875, 0.875, 0.3026], ["Ge", 0.0, 0.0, 0.2594], ["Ge", 0.25, 0.25, 0.2594], ["Ge", 0.0, 0.5, 0.2594], ["Ge", 0.25, 0.75, 0.2594], ["Ge", 0.5, 0.0, 0.2594], ["Ge", 0.75, 0.25, 0.2594], ["Ge", 0.5, 0.5, 0.2594], ["Ge", 0.75, 0.75, 0.2594], ["Ge", 0.125, 0.375, 0.2161], ["Ge", 0.375, 0.125, 0.2161], ["Ge", 0.125, 0.875, 0.2161], ["Ge", 0.375, 0.625, 0.2161], ["Ge", 0.625, 0.375, 0.2161], ["Ge", 0.875, 0.125, 0.2161], ["Ge", 0.625, 0.875, 0.2161], ["Ge", 0.875, 0.625, 0.2161], ["Ge", 0.0, 0.25, 0.1729], ["Ge", 0.25, 0.0, 0.1729], ["Ge", 0.0, 0.75, 0.1729], ["Ge", 0.25, 0.5, 0.1729], ["Ge", 0.5, 0.25, 0.1729], ["Ge", 0.75, 0.0, 0.1729], ["Ge", 0.5, 0.75, 0.1729], ["Ge", 0.75, 0.5, 0.1729], ["Ge", 0.125, 0.125, 0.1297], ["Ge", 0.375, 0.375, 0.1297], ["Ge", 0.125, 0.625, 0.1297], ["Ge", 0.375, 0.875, 0.1297], ["Ge", 0.625, 0.125, 0.1297], ["Ge", 0.875, 0.375, 0.1297], ["Ge", 0.625, 0.625, 0.1297], ["Ge", 0.875, 0.875, 0.1297], ["Ge", 0.9968, 0.0036, 0.085], ["Ge", 0.2513, 0.2503, 0.0845], ["Ge", 0.0022, 0.4963, 0.0846], ["Ge", 0.2562, 0.7499, 0.0844], ["Ge", 0.5002, 0.0005, 0.085], ["Ge", 0.7484, 0.2534, 0.0838], ["Ge", 0.4995, 0.5026, 0.0876], ["Ge", 0.757, 0.7474, 0.0852], ["Ge", 0.1314, 0.3782, 0.0392], ["Ge", 0.3848, 0.1342, 0.0408], ["Ge", 0.1324, 0.8844, 0.0433], ["Ge", 0.3838, 0.6199, 0.0403], ["Ge", 0.6231, 0.3884, 0.0435], ["Ge", 0.8724, 0.1287, 0.0392], ["Ge", 0.6331, 0.8779, 0.0441], ["Ge", 0.8823, 0.6207, 0.04], ["Ge", 0.0136, 0.2405, 0.9965], ["Ge", 0.2387, 0.0292, 0.9989], ["Ge", 0.0461, 0.7234, 0.0052], ["Ge", 0.2686, 0.4917, 0.9936], ["Ge", 0.4972, 0.2757, 0.9976], ["Ge", 0.7631, 0.9854, 0.9961], ["Ge", 0.5311, 0.7351, 0.0012], ["Ge", 0.7298, 0.5214, 0.9965], ["O", 0.8097, 0.7835, 0.8037], ["Y", 0.5078, 0.2589, 0.4986], ["Ga", 0.8811, 0.2399, 0.8296], ["O", 0.3446, 0.6086, 0.7281], ["Ga", 0.3917, 0.8629, 0.5025], ["O", 0.2283, 0.5223, 0.6528], ["O", 0.4242, 0.0556, 0.6939], ["O", 0.3811, 0.8204, 0.684], ["O", 0.2209, 0.7933, 0.7948], ["O", 0.1107, 0.6295, 0.4543], ["O", 0.5779, 0.2028, 0.8246], ["O", 0.857, 0.0969, 0.8013], ["O", 0.0206, 0.3218, 0.8108], ["Y", 0.4887, 0.6292, 0.6801], ["Ga", 0.9693, 0.7877, 0.676], ["O", 0.7922, 0.0171, 0.7318], ["Y", 0.6472, 0.8485, 0.9133], ["O", 0.5004, 0.7538, 0.5212], ["Y", 0.0553, 0.5935, 0.6182], ["Y", 0.6209, 0.1439, 0.9013], ["O", 0.1526, 0.9839, 0.7027], ["O", 0.2035, 0.9283, 0.6225], ["Y", 0.664, 0.2453, 0.5978], ["O", 0.4927, 0.8209, 0.9576], ["O", 0.8275, 0.7859, 0.4778], ["O", 0.9871, 0.0176, 0.5723], ["O", 0.1298, 0.1371, 0.9814], ["O", 0.6928, 0.622, 0.5482], ["Ga", 0.1986, 0.591, 0.7056], ["O", 0.9545, 0.1603, 0.6855], ["Ga", 0.2275, 0.8664, 0.6725], ["O", 0.2129, 0.2138, 0.6691], ["O", 0.4987, 0.2179, 0.6309], ["O", 0.7696, 0.3086, 0.7891], ["O", 0.5717, 0.7241, 0.726], ["O", 0.22, 0.0509, 0.8522], ["O", 0.9752, 0.2666, 0.9446], ["Y", 0.8733, 0.1522, 0.5338], ["Y", 0.3554, 0.3739, 0.9041], ["Y", 0.0152, 0.4517, 0.7608], ["O", 0.1267, 0.1115, 0.7761], ["Ga", 0.3761, 0.8911, 0.9231], ["O", 0.5634, 0.1637, 0.5491], ["Y", 0.166, 0.1929, 0.5219], ["O", 0.6351, 0.1976, 0.714], ["Y", 0.6821, 0.1118, 0.7759], ["Y", 0.6886, 0.3862, 0.7212], ["O", 0.1815, 0.646, 0.9931], ["O", 0.9086, 0.5345, 0.5769], ["O", 0.631, 0.7254, 0.8605], ["O", 0.7786, 0.3263, 0.5542], ["O", 0.0374, 0.7386, 0.9506], ["Ga", 0.1452, 0.2082, 0.8241], ["Y", 0.7387, 0.581, 0.621], ["Y", 0.884, 0.697, 0.5343], ["O", 0.4163, 0.5209, 0.8675], ["O", 0.6342, 0.5021, 0.6715], ["O", 0.7887, 0.8264, 0.5753], ["O", 0.55, 0.4239, 0.7714], ["O", 0.6327, 0.6432, 0.4522], ["O", 0.7118, 0.008, 0.9456], ["Y", 0.3487, 0.422, 0.7679], ["Y", 0.2776, 0.1344, 0.7327], ["O", 0.5992, 0.9177, 0.7798], ["O", 0.0656, 0.6214, 0.7343], ["O", 0.587, 0.2175, 0.9607], ["Y", 0.3939, 0.1048, 0.5812], ["Ga", 0.9039, 0.4167, 0.5382], ["O", 0.1206, 0.6328, 0.879], ["O", 0.9267, 0.9323, 0.6513], ["O", 0.9999, 0.9737, 0.9114], ["O", 0.4862, 0.9623, 0.8899], ["Y", 0.7668, 0.0891, 0.6726], ["O", 0.8644, 0.8682, 0.9858], ["O", 0.7903, 0.2291, 0.4794], ["O", 0.5955, 0.1493, 0.4435], ["O", 0.3952, 0.2938, 0.7186], ["O", 0.0295, 0.9201, 0.8038], ["O", 0.6657, 0.495, 0.8435], ["O", 0.2393, 0.5071, 0.9397], ["Y", 0.098, 0.0869, 0.6398], ["Y", 0.7238, 0.8353, 0.7316], ["Y", 0.1209, 0.1204, 0.9098], ["O", 0.4897, 0.9492, 0.6089], ["Y", 0.5944, 0.8158, 0.5779], ["O", 0.1737, 0.162, 0.45], ["O", 0.0529, 0.7344, 0.5684], ["Ga", 0.5389, 0.5959, 0.8427], ["O", 0.7748, 0.0859, 0.5992], ["Y", 0.4024, 0.1119, 0.8368], ["O", 0.2573, 0.7939, 0.483], ["Y", 0.2804, 0.6637, 0.8418], ["O", 0.1791, 0.4147, 0.7248], ["O", 0.2992, 0.2473, 0.7998], ["O", 0.5184, 0.4727, 0.4896], ["O", 0.4519, 0.6868, 0.8081], ["O", 0.9088, 0.4705, 0.8871], ["Ga", 0.8655, 0.9462, 0.5995], ["O", 0.9539, 0.5729, 0.8112], ["O", 0.3849, 0.3677, 0.9741], ["O", 0.1272, 0.7352, 0.6681], ["O", 0.929, 0.8247, 0.728], ["O", 0.4528, 0.9772, 0.4699], ["Y", 0.0808, 0.4574, 0.8587], ["O", 0.3787, 0.3418, 0.4449], ["Ga", 0.9192, 0.318, 0.6725], ["O", 0.8362, 0.788, 0.8954], ["O", 0.7058, 0.9721, 0.8598], ["O", 0.005, 0.1499, 0.8578], ["Ga", 0.589, 0.6192, 0.5059], ["O", 0.3451, 0.9927, 0.7801], ["Y", 0.82, 0.618, 0.8566], ["O", 0.7653, 0.4339, 0.9554], ["Ga", 0.1798, 0.6653, 0.9303], ["O", 0.2947, 0.7623, 0.9062], ["Ga", 0.1939, 0.9582, 0.8045], ["O", 0.0351, 0.3924, 0.6436], ["O", 0.2732, 0.9974, 0.947], ["Y", 0.9801, 0.0253, 0.7445], ["O", 0.651, 0.9266, 0.6757], ["O", 0.769, 0.2915, 0.653], ["Ga", 0.6715, 0.8485, 0.824], ["Ga", 0.9305, 0.8498, 0.9352], ["O", 0.8946, 0.6653, 0.6492], ["O", 0.8801, 0.4092, 0.7168], ["Y", 0.4158, 0.8049, 0.7595], ["O", 0.0081, 0.2932, 0.5331], ["O", 0.022, 0.0512, 0.4934], ["Ga", 0.6321, 0.3582, 0.8147], ["O", 0.1891, 0.2961, 0.8782], ["O", 0.5837, 0.6925, 0.625], ["Y", 0.1475, 0.9039, 0.5614], ["Y", 0.0137, 0.7373, 0.7825], ["Ga", 0.4932, 0.9352, 0.6645], ["O", 0.2093, 0.5079, 0.809], ["O", 0.1947, 0.125, 0.5806], ["Ga", 0.4874, 0.2052, 0.6858], ["O", 0.9266, 0.5161, 0.4915], ["O", 0.4428, 0.2152, 0.8905], ["O", 0.3253, 0.9529, 0.5416], ["O", 0.6403, 0.6421, 0.9758], ["Y", 0.9061, 0.9746, 0.852], ["Ga", 0.1834, 0.3692, 0.6699], ["O", 0.3463, 0.2328, 0.5256], ["O", 0.784, 0.2518, 0.8797], ["Ga", 0.8528, 0.3517, 0.9186]]}, "structure_after_r2scan": {"lattice_angstrom": [[11.361, 0.0, 0.0], [0.0, 11.361, 0.0], [0.0, 0.0, 32.851]], "sites_fractional": [["Ge", 0.0458, 0.0492, 0.44], ["Ge", 0.2583, 0.2546, 0.4174], ["Ge", 0.9931, 0.5246, 0.4414], ["Ge", 0.215, 0.7259, 0.4361], ["Ge", 0.5101, 0.0182, 0.4251], ["Ge", 0.7326, 0.2183, 0.4303], ["Ge", 0.4709, 0.4669, 0.4353], ["Ge", 0.7392, 0.7373, 0.436], ["Ge", 0.1108, 0.3873, 0.3919], ["Ge", 0.377, 0.1202, 0.3797], ["Ge", 0.1226, 0.8806, 0.3947], ["Ge", 0.3672, 0.6217, 0.3946], ["Ge", 0.6265, 0.3757, 0.3922], ["Ge", 0.8842, 0.1209, 0.3906], ["Ge", 0.6332, 0.8748, 0.391], ["Ge", 0.8685, 0.627, 0.3907], ["Ge", 0.9991, 0.2532, 0.3465], ["Ge", 0.2436, 0.992, 0.3445], ["Ge", 0.9982, 0.7536, 0.3481], ["Ge", 0.2463, 0.5019, 0.3472], ["Ge", 0.5065, 0.2549, 0.3443], ["Ge", 0.7548, 0.9978, 0.3461], ["Ge", 0.4992, 0.7487, 0.3491], ["Ge", 0.7495, 0.4993, 0.3468], ["Ge", 0.125, 0.125, 0.3026], ["Ge", 0.375, 0.375, 0.3026], ["Ge", 0.125, 0.625, 0.3026], ["Ge", 0.375, 0.875, 0.3026], ["Ge", 0.625, 0.125, 0.3026], ["Ge", 0.875, 0.375, 0.3026], ["Ge", 0.625, 0.625, 0.3026], ["Ge", 0.875, 0.875, 0.3026], ["Ge", 0.0, 0.0, 0.2594], ["Ge", 0.25, 0.25, 0.2594], ["Ge", 0.0, 0.5, 0.2594], ["Ge", 0.25, 0.75, 0.2594], ["Ge", 0.5, 0.0, 0.2594], ["Ge", 0.75, 0.25, 0.2594], ["Ge", 0.5, 0.5, 0.2594], ["Ge", 0.75, 0.75, 0.2594], ["Ge", 0.125, 0.375, 0.2161], ["Ge", 0.375, 0.125, 0.2161], ["Ge", 0.125, 0.875, 0.2161], ["Ge", 0.375, 0.625, 0.2161], ["Ge", 0.625, 0.375, 0.2161], ["Ge", 0.875, 0.125, 0.2161], ["Ge", 0.625, 0.875, 0.2161], ["Ge", 0.875, 0.625, 0.2161], ["Ge", 0.0, 0.25, 0.1729], ["Ge", 0.25, 0.0, 0.1729], ["Ge", 0.0, 0.75, 0.1729], ["Ge", 0.25, 0.5, 0.1729], ["Ge", 0.5, 0.25, 0.1729], ["Ge", 0.75, 0.0, 0.1729], ["Ge", 0.5, 0.75, 0.1729], ["Ge", 0.75, 0.5, 0.1729], ["Ge", 0.125, 0.125, 0.1297], ["Ge", 0.375, 0.375, 0.1297], ["Ge", 0.125, 0.625, 0.1297], ["Ge", 0.375, 0.875, 0.1297], ["Ge", 0.625, 0.125, 0.1297], ["Ge", 0.875, 0.375, 0.1297], ["Ge", 0.625, 0.625, 0.1297], ["Ge", 0.875, 0.875, 0.1297], ["Ge", 0.9949, 0.004, 0.0853], ["Ge", 0.2499, 0.2492, 0.0849], ["Ge", 0.0007, 0.4962, 0.0852], ["Ge", 0.2545, 0.7499, 0.085], ["Ge", 0.4984, 0.0006, 0.0856], ["Ge", 0.7478, 0.2523, 0.0847], ["Ge", 0.4993, 0.5018, 0.0881], ["Ge", 0.7555, 0.7479, 0.0858], ["Ge", 0.1266, 0.3746, 0.0398], ["Ge", 0.3804, 0.1307, 0.0407], ["Ge", 0.1277, 0.8823, 0.044], ["Ge", 0.3784, 0.6171, 0.0415], ["Ge", 0.6196, 0.3827, 0.0442], ["Ge", 0.8662, 0.1249, 0.0391], ["Ge", 0.6275, 0.8745, 0.0447], ["Ge", 0.8774, 0.6192, 0.0407], ["Ge", 0.0079, 0.2364, 0.9975], ["Ge", 0.231, 0.0261, 0.9999], ["Ge", 0.0405, 0.7216, 0.0068], ["Ge", 0.2625, 0.4883, 0.9957], ["Ge", 0.4915, 0.2729, 0.9982], ["Ge", 0.7574, 0.978, 0.9968], ["Ge", 0.5251, 0.7299, 0.0029], ["Ge", 0.7249, 0.5171, 0.9982], ["O", 0.7973, 0.7769, 0.805], ["Y", 0.499, 0.2522, 0.4981], ["Ga", 0.8668, 0.232, 0.8299], ["O", 0.3316, 0.5985, 0.7274], ["Ga", 0.384, 0.8618, 0.5021], ["O", 0.2111, 0.5113, 0.6526], ["O", 0.4095, 0.0467, 0.6938], ["O", 0.368, 0.8115, 0.684], ["O", 0.2078, 0.7852, 0.7951], ["O", 0.1067, 0.6252, 0.4546], ["O", 0.5646, 0.1943, 0.8257], ["O", 0.8431, 0.0885, 0.8018], ["O", 0.0061, 0.3143, 0.8113], ["Y", 0.4786, 0.6225, 0.6804], ["Ga", 0.956, 0.7764, 0.6761], ["O", 0.779, 0.0082, 0.7321], ["Y", 0.6357, 0.8415, 0.9138], ["O", 0.4916, 0.7511, 0.5212], ["Y", 0.0431, 0.5827, 0.6173], ["Y", 0.6065, 0.1358, 0.9014], ["O", 0.1394, 0.9733, 0.7025], ["O", 0.1913, 0.918, 0.6216], ["Y", 0.656, 0.2339, 0.597], ["O", 0.4831, 0.8111, 0.9588], ["O", 0.8182, 0.7785, 0.479], ["O", 0.9787, 0.0064, 0.573], ["O", 0.1225, 0.1326, 0.982], ["O", 0.6803, 0.6145, 0.5483], ["Ga", 0.1852, 0.5821, 0.7048], ["O", 0.9407, 0.1486, 0.685], ["Ga", 0.2144, 0.8566, 0.6717], ["O", 0.1972, 0.2031, 0.6694], ["O", 0.4915, 0.2067, 0.6311], ["O", 0.7554, 0.3, 0.79], ["O", 0.5585, 0.7163, 0.7271], ["O", 0.2059, 0.0438, 0.8521], ["O", 0.9649, 0.2608, 0.946], ["Y", 0.869, 0.142, 0.5328], ["Y", 0.3421, 0.3669, 0.9049], ["Y", 0.0025, 0.4428, 0.7609], ["O", 0.1118, 0.1029, 0.7759], ["Ga", 0.3655, 0.8824, 0.9242], ["O", 0.5538, 0.1562, 0.5488], ["Y", 0.1608, 0.1837, 0.5222], ["O", 0.6212, 0.1876, 0.7148], ["Y", 0.6687, 0.1028, 0.7763], ["Y", 0.6757, 0.3766, 0.7206], ["O", 0.1745, 0.6422, 0.9958], ["O", 0.897, 0.5245, 0.576], ["O", 0.6163, 0.7173, 0.8612], ["O", 0.773, 0.3145, 0.554], ["O", 0.0303, 0.7327, 0.9522], ["Ga", 0.1298, 0.1995, 0.8238], ["Y", 0.7264, 0.5743, 0.6204], ["Y", 0.8731, 0.6864, 0.5343], ["O", 0.4009, 0.5129, 0.8675], ["O", 0.6251, 0.497, 0.6719], ["O", 0.7789, 0.8146, 0.5763], ["O", 0.5359, 0.4144, 0.7712], ["O", 0.6245, 0.6405, 0.4518], ["O", 0.7011, 0.9998, 0.9472], ["Y", 0.334, 0.4143, 0.7672], ["Y", 0.2625, 0.1262, 0.732], ["O", 0.586, 0.9103, 0.7805], ["O", 0.0548, 0.6121, 0.7349], ["O", 0.5785, 0.2152, 0.9605], ["Y", 0.3845, 0.0986, 0.581], ["Ga", 0.8963, 0.4063, 0.5369], ["O", 0.1101, 0.6221, 0.8805], ["O", 0.9137, 0.9216, 0.6521], ["O", 0.9876, 0.9641, 0.9108], ["O", 0.4754, 0.9555, 0.8918], ["Y", 0.7518, 0.0786, 0.6727], ["O", 0.8608, 0.8636, 0.987], ["O", 0.7896, 0.2178, 0.4789], ["O", 0.5912, 0.1465, 0.4436], ["O", 0.3817, 0.2834, 0.7186], ["O", 0.0168, 0.9112, 0.8037], ["O", 0.6505, 0.4866, 0.844], ["O", 0.2318, 0.5024, 0.9422], ["Y", 0.0854, 0.0766, 0.6388], ["Y", 0.71, 0.8275, 0.7322], ["Y", 0.1082, 0.1121, 0.9098], ["O", 0.4769, 0.9401, 0.6086], ["Y", 0.5842, 0.8089, 0.578], ["O", 0.1683, 0.1575, 0.4497], ["O", 0.0422, 0.7242, 0.5681], ["Ga", 0.5241, 0.5882, 0.8427], ["O", 0.7642, 0.0738, 0.6], ["Y", 0.3873, 0.1075, 0.8365], ["O", 0.252, 0.7882, 0.4829], ["Y", 0.2666, 0.6551, 0.8417], ["O", 0.1645, 0.4029, 0.7248], ["O", 0.2838, 0.2409, 0.8001], ["O", 0.5089, 0.4691, 0.4893], ["O", 0.4374, 0.6801, 0.8083], ["O", 0.8943, 0.4634, 0.8878], ["Ga", 0.856, 0.9353, 0.5998], ["O", 0.9397, 0.565, 0.8115], ["O", 0.3776, 0.3649, 0.9759], ["O", 0.114, 0.7252, 0.6682], ["O", 0.9138, 0.8131, 0.7281], ["O", 0.449, 0.9788, 0.4714], ["Y", 0.0665, 0.4493, 0.8588], ["O", 0.372, 0.3361, 0.4452], ["Ga", 0.9046, 0.3064, 0.6724], ["O", 0.8217, 0.7741, 0.898], ["O", 0.6939, 0.9628, 0.8608], ["O", 0.9913, 0.1422, 0.8582], ["Ga", 0.5792, 0.6161, 0.5051], ["O", 0.3318, 0.9855, 0.7802], ["Y", 0.8055, 0.61, 0.8567], ["O", 0.7568, 0.4253, 0.958], ["Ga", 0.1702, 0.6576, 0.9313], ["O", 0.284, 0.7546, 0.9067], ["Ga", 0.1806, 0.9504, 0.8043], ["O", 0.0193, 0.381, 0.6432], ["O", 0.2629, 0.9881, 0.9486], ["Y", 0.9672, 0.0153, 0.7432], ["O", 0.6354, 0.9175, 0.6766], ["O", 0.7534, 0.2811, 0.6537], ["Ga", 0.6574, 0.8404, 0.8247], ["Ga", 0.9207, 0.84, 0.9354], ["O", 0.8835, 0.6531, 0.6492], ["O", 0.8672, 0.3952, 0.7177], ["Y", 0.402, 0.7982, 0.7595], ["O", 0.002, 0.2837, 0.5332], ["O", 0.0176, 0.0436, 0.493], ["Ga", 0.6177, 0.3504, 0.8147], ["O", 0.1753, 0.2897, 0.8796], ["O", 0.5723, 0.6856, 0.6251], ["Y", 0.1369, 0.8929, 0.5601], ["Y", 0.0006, 0.7284, 0.7825], ["Ga", 0.4784, 0.9269, 0.6641], ["O", 0.1946, 0.5004, 0.8089], ["O", 0.1858, 0.1208, 0.5817], ["Ga", 0.4749, 0.1954, 0.6859], ["O", 0.922, 0.5077, 0.4905], ["O", 0.4275, 0.2068, 0.8915], ["O", 0.3125, 0.9505, 0.5407], ["O", 0.6344, 0.637, 0.9782], ["Y", 0.8937, 0.9661, 0.8514], ["Ga", 0.1668, 0.3583, 0.6697], ["O", 0.339, 0.2283, 0.5264], ["O", 0.7716, 0.2434, 0.8809], ["Ga", 0.8408, 0.3442, 0.9195]]}, "definitions": "The barrier for holes is the channel's valence edge less the insulator's, and that for electrons is the insulator's conduction edge less the channel's. By our own rule, the glass's valence edge passes over one filled level for every 20 anions, which in oxides usually puts it 0.2 to 0.7 eV under the highest, and with nitrogen can put it further. Its conduction edge passes over up to as many empty levels that are spread over fewer than ten atoms.", "run_times": ["r²SCAN and HSE06 on the channel's crystal in our DFT code (8 atoms): 44 s on 16 vCPUs (Intel Xeon).", "melt, quench and vibrations of the glass with PET-MAD, 6 runs (105 atoms): 2,072 to 2,583 s each on 4 vCPUs (AMD EPYC).", "r²SCAN relaxation of the glass in our DFT code, 6 runs (105 atoms): 153 to 570 s each on 16 vCPUs (AMD EPYC, Intel Xeon).", "levels of the glass in our DFT code, once with HSE06 and twice with dielectric-dependent PBE0, 6 runs (105 atoms): 259 to 563 s each on 16 vCPUs (AMD EPYC, Intel Xeon).", "melt and quench of the insulator on the channel with PET-MAD, 10 runs (234 atoms): 1,064 to 2,291 s each on 16 vCPUs (AMD EPYC).", "r²SCAN relaxation of the stack in our DFT code, 10 runs (234 atoms): 254 to 407 s each on 16 vCPUs (AMD EPYC, Intel Xeon)."]}